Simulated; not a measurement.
{"conductor": "Re (hcp)", "boundary": "(31-43) twin boundary", "disorientation_deg": 55, "series": ["The resistance of grain boundaries in Re (hcp): twins by 180° about the boundary's normal", "The resistance of the (31-43) twin boundary in hcp conductors"], "method": "Landauer transmission at zero bias between two semi-infinite perfect crystals, from plane-wave PAW DFT in our DFT code, in r²SCAN, PBEsol, LAK (the meta-GGA of Lebeda, Aschebrock and Kümmel) and PBEsol+SOC (with spin–orbit coupling), all on one structure. The junction's potential comes from a slab of 160 atoms, with about 15 Å or more of each crystal, k-points that span 38 Å or more, a Gaussian smearing of 0.1 eV and no search for lower electronic states. Each crystal's potential comes from a bulk run of its own. The plane waves fade out smoothly around 420 eV in r²SCAN, 330 eV in PBEsol, 570 eV in LAK and 330 eV in PBEsol+SOC. The conductance per area, G, is averaged over the electrons' energies at 300 K, with the atoms at rest, and is summed over 625 inequivalent k-points in r²SCAN, which the program refined. With G₁ and G₂ the perfect crystals' ballistic conductances, the specific resistance is 1/G − (1/G₁ + 1/G₂)/2, a formula that takes the arriving electrons' directions to be randomised. 1 fΩ m² is 10⁻¹⁵ Ω m². In r²SCAN, PBEsol, LAK and PBEsol+SOC we left out the program's second self-consistent run, at 300 K and on refined k-points.", "structure_found_by": "The clean boundary is flat, ordered and at 0 K. 565 trials on interatomic potentials, ranked by the learned potential PET-MAD, proposed its forms. r²SCAN relaxed the best in a periodic bicrystal, whose boundaries are about 12 Å apart, and this is the lowest that ended soundly, or the simplest that ties with it. It was then set between two perfect crystals at r²SCAN's lattice, which were held at the offset of that bicrystal's grains, and r²SCAN relaxed the 18 Å between them again, in a slab with about 7 Å or more of each.", "tests": "On 15 ordered grain boundaries in 11 conductors, 25 Å of each crystal in the slab changed the resistance by at most 0.5%. Relaxing a region about 10 Å thicker around each of those boundaries changed its resistance by at most 2%. As a second code, SIESTA with TBtrans repeated 200 of our smaller ordered boundaries in PBEsol, on the same structures and by the same formula. Of those, 95 had a guest, and 183 were drawn at random. It gave no result on 2 more. Our DFT code's whole resistance differed from SIESTA's by a median 1.3%, and by at most 20%.", "lab_check": "This method missed its lab check. As a share of what measured polycrystals show for each boundary crossed, which is itself uncertain by up to twofold, the median resistance of clean coincidence boundaries was about 90% in Al, 20% in Cu and 20% in Ni. Against less certain measurements it was about 50% in Au and 80% in Mo. Aluminium's coherent twin resisted 9 times as much as in its one measurement, in each of two programs. Earlier studies by this method missed too, as real boundaries in bulk metals resisted more than the calculated ones.", "results": {"r²SCAN": {"specific_resistance_fOhm_m2": 1.3, "conductance_per_fOhm_m2": 0.4665, "perfect_crystal's_ballistic_conductance_per_fOhm_m2": 1.19, "percent_of_channels_reflected": 60.7, "program's_estimate_of_the_k_sum's_error_in_the_conductance_percent": 0.6}, "PBEsol": {"specific_resistance_fOhm_m2": 1.24, "conductance_per_fOhm_m2": 0.4862, "perfect_crystal's_ballistic_conductance_per_fOhm_m2": 1.22, "percent_of_channels_reflected": 60.2, "program's_estimate_of_the_k_sum's_error_in_the_conductance_percent": 0.7}, "LAK": {"specific_resistance_fOhm_m2": 1.46, "conductance_per_fOhm_m2": 0.4219, "perfect_crystal's_ballistic_conductance_per_fOhm_m2": 1.1, "percent_of_channels_reflected": 61.8, "program's_estimate_of_the_k_sum's_error_in_the_conductance_percent": 0.7}, "PBEsol+SOC": {"specific_resistance_fOhm_m2": 1.58, "conductance_per_fOhm_m2": 0.3826, "perfect_crystal's_ballistic_conductance_per_fOhm_m2": 0.967, "percent_of_channels_reflected": 60.4, "program's_estimate_of_the_k_sum's_error_in_the_conductance_percent": 0.6}}, "range_across_methods_as_percent_of_their_mean": 24.5, "resistivity_that_one_such_boundary_across_a_line_every_10_nm_would_add_uOhm_cm": {"r²SCAN": 13.0, "PBEsol": 12.4, "LAK": 14.6, "PBEsol+SOC": 15.8}, "copper_calculated_likewise": {"boundary": "Σ5 (210)[001] symmetric tilt boundary", "specific_resistance_fOhm_m2": {"r²SCAN": 0.142, "PBEsol": 0.14, "LAK": 0.146}, "this_boundary's_over_that": {"r²SCAN": 9.2, "PBEsol": 8.9, "LAK": 10}}, "the_boundary": {"about": "In r²SCAN, for the clean boundary in the periodic bicrystal. A bond joins atoms within 3.32 Å. An atom is disturbed if its neighbours lie, as a root mean square, over a tenth of the shortest bond from their places in either grain.", "lattice_constants_A": [2.758, 2.758, 4.462], "energy_J_m2": 1.615, "excess_volume_A3_per_A2": 0.21, "repeat's_area_A2": 48.6, "the_boundary's_plane_is": "no mirror or glide plane", "disturbed_atoms_per_nm2": 37.1, "net_bonds_missing_per_nm2": -2.1, "shortest_distances_A": {"bicrystal": {"Re–Re": 2.48}, "bulk": {"Re–Re": 2.74}}}, "its_electrons": {"method": "r²SCAN", "percent_reflected_at_0.15_eV_below_the_Fermi_level_at_it_and_0.15_eV_above": [63, 61, 60], "least_and_most_Bader_charge_e": {"between_the_crystals": {"Re": [-0.13, 0.09]}, "in_the_lower_crystal": {"Re": 0.0}}}, "structure": {"repeat_in_the_plane_A": [[5.2457, 0.0, 0.0], [1.6198, 9.2605, 0.0]], "lower_crystal": {"fills_the_heights_below_A": 2.927, "vectors_A": [[5.2457, 0.0, 0.0], [1.6198, 9.2605, 0.0], [-0.7252, 2.5915, 0.6052]], "atoms_A": [["Re", 4.837, 8.344, 6.206], ["Re", 7.46, 7.728, 5.701]]}, "atoms_between_A": [["Re", 4.846, 4.653, 3.176], ["Re", 1.495, 6.622, 3.281], ["Re", 4.121, 7.242, 3.775], ["Re", 6.014, 9.218, 3.89], ["Re", 1.757, 0.567, 4.392], ["Re", 3.684, 2.541, 4.5], ["Re", 1.047, 3.15, 4.989], ["Re", 2.941, 5.129, 5.093], ["Re", 5.554, 5.737, 5.601], ["Re", 2.231, 7.738, 5.682], ["Re", 4.844, 8.355, 6.2], ["Re", 5.095, 1.052, 6.368], ["Re", 2.504, 1.687, 6.803], ["Re", 4.438, 3.65, 6.922], ["Re", 1.811, 4.243, 7.419], ["Re", 3.659, 6.242, 7.502], ["Re", 6.309, 6.86, 7.964], ["Re", 2.983, 8.874, 8.094], ["Re", 3.877, 0.216, 8.696], ["Re", 0.577, 2.157, 8.869], ["Re", 3.253, 2.73, 9.184], ["Re", 5.258, 4.837, 9.271], ["Re", 2.564, 5.341, 9.86], ["Re", 4.278, 7.258, 9.981], ["Re", 1.715, 7.974, 10.206], ["Re", 1.952, 0.595, 10.628], ["Re", 1.816, 3.115, 11.298], ["Re", 4.415, 3.796, 11.359], ["Re", 4.594, 1.242, 11.373], ["Re", 6.079, 5.987, 11.747], ["Re", 4.936, 8.28, 12.276], ["Re", 2.291, 8.289, 12.623], ["Re", 3.317, 5.799, 12.77], ["Re", 0.867, 4.1, 13.425], ["Re", 1.638, 1.28, 13.466], ["Re", 3.479, 3.152, 13.637], ["Re", 4.269, 0.592, 14.211], ["Re", 3.968, 7.836, 14.575], ["Re", 1.245, 7.083, 14.693], ["Re", 4.534, 5.236, 15.098], ["Re", 5.414, 2.601, 15.551], ["Re", 2.081, 4.638, 15.584], ["Re", 2.76, 2.006, 16.042], ["Re", 0.839, 0.065, 16.105], ["Re", 5.199, 8.725, 16.694], ["Re", 3.153, 6.749, 16.844], ["Re", 5.817, 6.123, 17.308], ["Re", 3.941, 4.093, 17.443], ["Re", 1.309, 3.509, 17.916], ["Re", 4.669, 1.548, 17.981], ["Re", 2.025, 0.907, 18.473], ["Re", 1.768, 8.227, 18.629], ["Re", 4.397, 7.586, 19.121], ["Re", 2.455, 5.602, 19.224], ["Re", 5.103, 4.996, 19.736], ["Re", 3.194, 2.998, 19.83], ["Re", 0.592, 2.398, 20.333], ["Re", 3.919, 0.426, 20.424], ["Re", 2.941, 9.075, 20.933], ["Re", 6.27, 7.101, 21.048]], "upper_crystal": {"fills_the_heights_above_A": 21.29, "vectors_A": [[-5.2457, 0.0, 0.0], [-1.6198, -9.2605, 0.0], [0.7252, -2.5915, 0.6052]], "atoms_A": [["Re", 2.028, 0.917, 18.516], ["Re", -0.595, 1.533, 18.011]]}}, "run_times": ["r²SCAN relaxation between two leads, in our DFT code (108 atoms): 302 s on 32 vCPUs (AMD EPYC 9755).", "r²SCAN transmission in our DFT code (160 atoms): 225 s on one H100.", "PBEsol transmission in our DFT code (160 atoms): 288 s on one H100.", "LAK transmission in our DFT code (160 atoms): 245 s on one H100.", "PBEsol+SOC transmission in our DFT code (160 atoms): 1,777 s on one H100."]}